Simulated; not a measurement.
{"reaction": "SeH(OtBu) → SeH(OH) + Me2C=CH2", "what": "Loss of an alkene from OtBu in (tert-butoxo)hydridoselenium, in the gas", "ligands": {"OtBu": "tert-butoxo", "OH": "hydroxo"}, "about": "Each species is calculated as one uncharged molecule in vacuum, in its lowest form found, whatever its form in a real solid, liquid or vapour. Molecules are chosen to fill series, and some have never been made.", "series": ["Loss of an alkene from OtBu in MH(OtBu), in the gas", "Loss of an alkene from X in SeHX, in the gas"], "method": {"program": "The DFT code, in Gaussian basis sets, with all electrons and scalar relativity (X2C).", "structures": "Shapes, conformers and spins were searched with the learned potential OrbMol-v2. The lowest few of each spin were then relaxed in PBE0-D3(BJ), which also gave the harmonic vibrations. That used x2c-TZVPPall on C and H, and the energies' basis on other atoms.", "energies": "Single points on those structures, each with a search for lower electronic states, in x2c-TZVPPall (quadruple zeta from K on) with added diffuse functions, and with no counterpoise correction. Open shells are unrestricted, and so is a singlet where that lowers it. Each species has the spin that is lowest in ωB97M-V, which is the main method. ωB97M(2) is a double hybrid.", "CCSD(T)": "On restricted Hartree–Fock orbitals, in x2c-TZVPPall, plus MP2's change on going to x2c-QZVPPall with added diffuse functions. Hf to Hg instead have cc-pwCVTZ-PP and cc-pwCVQZ-PP, with core potentials. The valence is correlated, with any shells just under it, and the rest is frozen. It isn't extrapolated to a complete basis.", "thermal_terms": "An ideal gas at 1 bar, of rigid rotors with PBE0-D3(BJ)'s unscaled harmonic vibrations. The entropy of modes under about 100 cm⁻¹ is damped by Grimme's formula. Only one conformer counts, so entropies and free energies of floppy molecules are rough. All the methods share these terms, and the spin–orbit shift.", "charges_and_bond_orders": "Intrinsic charges and spin populations come from the DFT code's own form of intrinsic atomic orbitals, and bond orders are Wiberg–Mayer indices in similar orbitals.", "spin_orbit_coupling": "Only degenerate radicals' first-order lowering is counted, from their PBE0 orbitals, or for a free atom from the DFT code's built-in PBE atom."}, "check_against_measurements": "This kind of step is unchecked, as the check had no such case. On 16 measured enthalpies of reductive elimination (of H2, CH4, SiH4 or a halogen, mostly from groups 13 and 14), ωB97M-V is off by a mean of 11 kJ/mol (3.7%), and passes the marks that were set beforehand.", "check_of_the_search": "Of 139 random reactions that were searched again, with 2.5 times the effort and other random starts, 0 of 263 species and 2 of 32 saddles came out over 4 kJ/mol lower. The largest fall in a barrier was 41 kJ/mol (13%). The reaction enthalpies moved by a mean of 0.1 kJ/mol (0.04%). That leaves out 1 whose repeat hadn't ended.", "products_less_reactants": {"enthalpy_at_298_K_kJ_per_mol": {"ωB97M-V": 70.4, "PBE0-D3(BJ)": 75.3, "r²SCAN-D4": 74.6, "ωB97M(2)": 75.0, "CCSD(T)": 71.5}, "agreement": "The 5 values agree on its sign. They span 5 kJ/mol, or 7% of ωB97M-V's.", "its_parts_kJ_per_mol": {"ωB97M-V electronic energy": 78.1, "spin–orbit shift": 0.0, "PBE0-D3(BJ) zero-point energy": -10.9, "heating to 298 K": 3.1}, "PBE0-D3(BJ)_entropy_at_298_K_J_per_mol_K": 176, "ωB97M-V_Gibbs_energy_at_1_bar_kJ_per_mol": {"298 K": 18, "500 K": -18, "700 K": -53}, "D3(BJ)_dispersion's_part_of_PBE0's_value_kJ_per_mol": 12.9}, "barrier": {"path": "One step, in the reactant's spin, in which a hydrogen moves from the alkyl group's second carbon to the ligand's donor atom, whose bond to that group breaks. No other mechanism was searched, and one may be faster.", "search": "It's the lowest found in 24 tries with the learned potential OrbMol-v2, refined in PBE0-D3(BJ). Only the potential's own saddle, which lies close by, was followed downhill to both sides.", "check_against_measurements": "This kind of step is unchecked, as the check had no such case. A check on 9 measured activation energies (of β-hydride elimination from alkyls of B, Al and Ga, and of the decay of SiH4, Si2H6 and GeH4) missed its marks, as only 5 gave a saddle in PBE0. With ωB97M-V added for such saddles, 9 of the same cases give one, and ωB97M-V is off by a mean of 10 kJ/mol (6.3%), and most on Si2H6, whose saddle lies under its products. Its changes between like molecules are 83% off, and too few are clear for a verdict.", "from_the_separate_reactants_to_the_saddle_without_tunnelling": {"enthalpy_at_298_K_kJ_per_mol": {"ωB97M-V": 225.8, "PBE0-D3(BJ)": 207.6, "r²SCAN-D4": 186.0, "ωB97M(2)": 226.0, "CCSD(T)": 227.8}, "agreement": "The 5 values agree on its sign. They span 42 kJ/mol, or 19% of ωB97M-V's.", "its_parts_kJ_per_mol": {"ωB97M-V electronic energy": 245.4, "spin–orbit shift": 0.0, "PBE0-D3(BJ) zero-point energy": -21.1, "heating to 298 K": 1.5}, "PBE0-D3(BJ)_entropy_at_298_K_J_per_mol_K": 15, "ωB97M-V_Gibbs_energy_at_1_bar_kJ_per_mol": {"298 K": 221, "500 K": 219, "700 K": 217}, "D3(BJ)_dispersion's_part_of_PBE0's_value_kJ_per_mol": 2.1}, "saddle_in_PBE0-D3(BJ)": {"imaginary_wavenumber_cm⁻¹": 1218, "breaking": [{"bond": "C–H", "length_Å": 1.294, "order": 0.47}, {"bond": "O–C", "length_Å": 2.143, "order": 0.31}], "forming": [{"bond": "O–H", "length_Å": 1.321, "order": 0.34}], "moving_hydrogen's_intrinsic_charge_e": 0.32, "centre's_intrinsic_charge_e": 0.25, "atoms_Å": "Se 0.000 0.000 0.000; H 0.110 0.871 1.192; C -4.134 -0.124 -0.210; C -3.559 -1.145 0.569; C -3.413 -0.990 2.037; C -3.305 -2.489 -0.006; O -1.753 -0.170 -0.046; H -4.550 -0.397 -1.174; H -4.639 0.684 0.311; H -2.929 0.291 -0.432; H -3.423 0.058 2.330; H -4.257 -1.490 2.528; H -2.497 -1.459 2.396; H -2.398 -2.932 0.405; H -3.229 -2.450 -1.091; H -4.144 -3.145 0.255"}}, "rates": {"method": "Transition-state theory for this one path, with no tunnelling or recrossing. It's capped where the step or its reverse would outrun the collisions of hard spheres 5 Å across. It's the forward rate alone, in the high-pressure limit, so a small molecule at a reactor's pressure can be far slower, and a surface far faster. The rates aren't checked against measurements, and an error of 10 kJ/mol changes one 8-fold at 300 °C. The methods share their entropies, whose error can be tenfold too, and isn't in the spread.", "200 °C": {"log10_of_the_rate_per_s": {"ωB97M-V": -11.2, "PBE0-D3(BJ)": -9.2, "r²SCAN-D4": -6.9, "ωB97M(2)": -11.3, "CCSD(T)": -11.5}, "spread_across_methods_in_powers_of_ten": 4.6, "in_ωB97M-V": {"set_by": "the saddle", "ΔH_kJ_per_mol": 226, "log10_of_the_prefactor_of_exp(−ΔH/RT)_per_s": 13.7}}, "300 °C": {"log10_of_the_rate_per_s": {"ωB97M-V": -6.8, "PBE0-D3(BJ)": -5.2, "r²SCAN-D4": -3.2, "ωB97M(2)": -6.9, "CCSD(T)": -7.0}, "spread_across_methods_in_powers_of_ten": 3.8, "in_ωB97M-V": {"set_by": "the saddle", "ΔH_kJ_per_mol": 226, "log10_of_the_prefactor_of_exp(−ΔH/RT)_per_s": 13.8}}, "400 °C": {"log10_of_the_rate_per_s": {"ωB97M-V": -3.7, "PBE0-D3(BJ)": -2.3, "r²SCAN-D4": -0.7, "ωB97M(2)": -3.7, "CCSD(T)": -3.9}, "spread_across_methods_in_powers_of_ten": 3.2, "in_ωB97M-V": {"set_by": "the saddle", "ΔH_kJ_per_mol": 227, "log10_of_the_prefactor_of_exp(−ΔH/RT)_per_s": 13.8}}}, "species": [{"species": "SeH(OtBu)", "name": "(tert-butoxo)hydridoselenium", "formula": "C4H10OSe", "spin": "singlet", "starts_relaxed": {"by the learned potential": 32, "by DFT, until clearly higher": 1}, "in_PBE0-D3(BJ)": {"bonds_to_the_centre": [{"ligand": "H", "count": 1, "distances_Å": {"Se–H": 1.476}, "bond_order": 0.96, "relaxed_force_constant_N_per_m": 325, "ligand's_intrinsic_charge_e": 0.06}, {"ligand": "OtBu", "count": 1, "distances_Å": {"Se–O": 1.793}, "bond_order": 0.89, "relaxed_force_constant_N_per_m": 339, "ligand's_intrinsic_charge_e": -0.32}], "angles_degrees": {"H–Se–O": [97]}, "centre's_charge_e": {"intrinsic": 0.26, "Bader": 0.58}, "dipole_moment_D": 1.58, "highest_filled_level_eV": -6.59, "orbital_gap_eV": 5.62, "zero_point_energy_kJ_per_mol": 350.0, "entropy_at_298_K_J_per_mol_K": 377, "strongest_harmonic_infrared_bands_[cm⁻¹,km/mol]": [[912, 32], [1209, 89], [1390, 54], [3132, 38], [3141, 60]], "atoms_Å": "Se 0.000 0.000 0.000; H -0.002 0.742 1.276; C -3.907 0.529 -0.876; C -2.782 -0.223 -0.186; C -2.961 -0.197 1.320; C -2.687 -1.646 -0.708; O -1.612 0.537 -0.572; H -4.864 0.047 -0.671; H -3.951 1.559 -0.519; H -3.747 0.544 -1.955; H -2.995 0.831 1.683; H -3.892 -0.693 1.599; H -2.142 -0.719 1.819; H -1.850 -2.173 -0.246; H -2.548 -1.645 -1.790; H -3.600 -2.196 -0.476"}}, {"species": "SeH(OH)", "name": "hydrido(hydroxo)selenium", "formula": "H2OSe", "spin": "singlet", "starts_relaxed": {"by the learned potential": 24, "by DFT, until clearly higher": 3}, "in_PBE0-D3(BJ)": {"bonds_to_the_centre": [{"ligand": "H", "count": 1, "distances_Å": {"Se–H": 1.475}, "bond_order": 0.96, "relaxed_force_constant_N_per_m": 328, "ligand's_intrinsic_charge_e": 0.06}, {"ligand": "OH", "count": 1, "distances_Å": {"Se–O": 1.8}, "bond_order": 0.9, "relaxed_force_constant_N_per_m": 358, "ligand's_intrinsic_charge_e": -0.33}], "angles_degrees": {"H–Se–O": [97]}, "centre's_charge_e": {"intrinsic": 0.27, "Bader": 0.58}, "dipole_moment_D": 1.47, "highest_filled_level_eV": -6.9, "orbital_gap_eV": 5.49, "zero_point_energy_kJ_per_mol": 55.8, "entropy_at_298_K_J_per_mol_K": 263, "strongest_harmonic_infrared_bands_[cm⁻¹,km/mol]": [[427, 70], [670, 49], [1129, 46], [2370, 30], [3870, 91]], "atoms_Å": "Se 0.000 0.000 0.000; H -1.416 0.005 0.414; O 0.697 -0.308 1.631; H 0.853 0.552 2.030"}}, {"species": "Me2C=CH2", "name": "isobutene", "formula": "C4H8", "smiles": "C=C(C)C", "spin": "singlet"}], "run_times": ["search over shapes, conformers and spins, with the learned potential OrbMol-v2, 3 runs (4 to 16 atoms): 18 to 75 s each on 4 vCPUs (AMD EPYC, Intel Xeon).", "PBE0-D3(BJ) relaxations and vibrations, in the DFT code (16 atoms): 110 s on 8 vCPUs (AMD EPYC).", "single points in four functionals, with PBE0's charges and bond orders, in the DFT code, 2 runs (16 atoms): 87 to 88 s each on 8 vCPUs (AMD EPYC).", "PBE0-D3(BJ) relaxations and vibrations, in the DFT code, 2 runs (4 to 12 atoms): 16 to 67 s each on 4 vCPUs (AMD EPYC).", "single points in four functionals, with PBE0's charges and bond orders, in the DFT code, 2 runs (4 to 12 atoms): 43 to 53 s each on 4 vCPUs (AMD EPYC).", "CCSD(T) in a triple-zeta basis, and MP2 in a quadruple-zeta one, in the DFT code, 2 runs (16 atoms): 124 to 140 s each on 16 vCPUs (AMD EPYC).", "CCSD(T) in a triple-zeta basis, and MP2 in a quadruple-zeta one, in the DFT code (4 atoms): 9 s on 4 vCPUs (AMD EPYC).", "CCSD(T) in a triple-zeta basis, and MP2 in a quadruple-zeta one, in the DFT code (12 atoms): 16 s on 8 vCPUs (AMD EPYC).", "search for the saddle point, with the learned potential OrbMol-v2 (16 atoms): 189 s on 4 vCPUs (AMD EPYC).", "PBE0-D3(BJ) saddle search and vibrations, in the DFT code (16 atoms): 98 s on 8 vCPUs (AMD EPYC)."]}